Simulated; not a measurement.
{"formula": "Sc2NiOs3", "space_group": "R-3m", "property": "plasma frequency and Fermi velocity", "method": {"name": "r²SCAN", "program": "The DFT code and BoltzTraP2 26.3.1", "known_error": "In our tests on 28 metals, its plasma frequencies missed the measured ones by 13% in the median and were mostly too high, most of all in the magnets Fe and FeSn, at 1.7 and 2.6 times the measured."}, "notes": ["BoltzTraP2 interpolated the bands from 4579 irreducible k-points. The sums over the Fermi surface are at 300 K, without spin–orbit coupling. The plasma frequency is Drude's, unscreened. All electrons are taken to have one mean free path λ, which isn't calculated. Correlations that make electrons heavier are left out."], "values": {"plasma_frequency_eV": 3.94, "rms_fermi_velocity_1e5_m_per_s": 4.37, "resistivity_times_mean_free_path_1e-16_ohm_m2": 14.5, "lowest_plasma_frequency_eV": 2.12, "highest_plasma_frequency_eV": 4.59, "resistivity_times_mean_free_path_along_best_axis_1e-16_ohm_m2": 11.0, "resistivity_times_mean_free_path_along_worst_axis_1e-16_ohm_m2": 40.7}, "structure": {"cell": {"a": 5.115, "c": 12.531}, "sites": [["Sc", "6c", 0, 0, 0.377], ["Ni", "3a", 0, 0, 0], ["Os", "9d", 0.5, 0, 0.5]], "relaxed_in": "r²SCAN", "starting_structure": "a calculated one from the Alexandria database"}, "ground_state": {"method": "r²SCAN", "program": "dft", "energy_above_hull_meV_per_atom": 0, "magnetic_order": "none"}, "notes_on_the_results": {"notes": ["The plasma frequency is 4.59 eV in the ab plane and 2.12 along c, with a root mean square of 3.94. On their own k-mesh, these sums have 0.49 states per eV and atom at the Fermi level.", "The resistivity times λ is 11.0 × 10⁻¹⁶ Ω m² in the ab plane and 40.7 along c, with a harmonic mean of 14.5."]}, "run_times": {"this_property": ["r²SCAN single point with band energies, 6 runs (6 atoms, 8×8×8 k-mesh): from 15 s (bands at 85 k-points) to 36 s (bands at 320 k-points) on 4 vCPUs (Intel Xeon), summing to 2.8 min.", "r²SCAN single point with band energies, 5 runs (6 atoms, 8×8×8 k-mesh): from 13 s (bands at 580 k-points) to 22 s (bands at 1,526 k-points) on 16 vCPUs (Intel Xeon), summing to 80 s.", "BoltzTraP2, band interpolation and Boltzmann transport, 4 runs (6 atoms, 10 bands): from 7 s (85 irreducible k-points) to 20 s (1,652 irreducible k-points) on 4 vCPUs (Intel Xeon), summing to 44 s.", "BoltzTraP2, band interpolation and Boltzmann transport (6 atoms, 10 bands, 4,579 irreducible k-points): 76 s on 32 vCPUs (AMD EPYC).", "Together these used 76 vCPU-minutes."]}}